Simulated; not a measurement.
{"formula": "RaNi4O8", "space_group": "R-3m", "property": "magnetic ground state among collinear orders", "method": {"name": "r²SCAN+U (U = 2.4 eV on Ni)", "program": "dft", "known_error": "On oxides and halides with a U in our tests, it told rightly whether a magnet has a net moment or is an antiferromagnet in 158 of 184, missed measured ordered moments by 0.3 μB on average, and gave an order to 10 of 11 that really have none."}, "notes": ["The moments are spins alone, and a site's is that within a sphere whose radius is about 0.4 of its atom's shortest bond.", "A label such as Ni1 counts that element's sites, in the structure's order.", "The values with spin–orbit coupling rest on a further run, with no atom moved and the spins started along c. All the others leave it out.", "Rough estimates, from structures that learned potentials relaxed, put some other structures of this formula higher, and DFT didn't calculate them.", "Nearly all the compounds of Ra from which the hull is built are copies of like elements' compounds, so a missing competing phase is likelier than usual.", "In our tests on oxides of divalent Mn or Ni, the gap in r²SCAN with a U was mostly too narrow, by up to 1.8 eV.", "The nearest spins form triangles, whose three spins can't all be opposed. So a non-collinear order, which this search leaves out, may be lower."], "caution": "Some of these results are doubtful; see the notes after them.", "values": {"magnetic_order": "antiferromagnetic", "kind_of_order_is_decided_in_this_method": true, "net_moment_μB_per_formula_unit": 0.0, "site_moments_μB": {"Ni1": [1.67, -1.67], "Ni2": [0.05, -0.05, 0.0], "O2": [0.07, -0.07]}, "with_spin_orbit": {"sizes_of_spin_moments_μB": {"Ni": {"from": 0.0, "to": 1.67}}}, "without_it_on_the_same_k_points": {"sizes_of_spin_moments_μB": {"Ni": {"from": 0.0, "to": 1.67}}}, "list_of_orders": [{"order": "the ground state's order (spins opposed in 2/3 of the Ni1–Ni1 pairs at 5.68 Å and 1/3 at 7.32 Å)", "energy_meV_per_magnetic_atom": -1.9}, {"order": "spins opposed in none of the Ni1–Ni1 pairs at 5.68 Å and all at 7.32 Å", "energy_meV_per_magnetic_atom": -1.1}, {"order": "spins opposed in 2/3 of the Ni1–Ni1 pairs at 5.68 Å and 2/3 at 7.32 Å", "energy_meV_per_magnetic_atom": -0.8}, {"order": "parallel spins", "energy_meV_per_magnetic_atom": 0}]}, "structure": {"cell": {"a": 5.678, "c": 19.642}, "sites": [["Ra", "3a", 0, 0, 0], ["Ni", "3b", 0, 0, 0.5], ["Ni", "9d", 0.5, 0, 0.5], ["O", "6c", 0, 0, 0.2155], ["O", "18h", 0.1566, 0.8434, 0.1166]], "relaxed_in": "r²SCAN+U (U = 2.4 eV on Ni)", "starting_structure": "a guess, made by putting other elements into another crystal's structure, with its cell estimated from like compounds, by learned potentials and a fit to DFT's volumes"}, "ground_state": {"method": "r²SCAN+U", "program": "dft", "energy_above_hull_meV_per_atom": 50}, "notes_on_the_results": {"notes": ["By their coarse meshes of k-points, the list's energies can be several meV off.", "Spins are opposed in 2/3 of the Ni1–Ni1 pairs at 5.68 Å and in 1/3 at 7.32 Å. The spins form alternating (101) layers, 4.8 Å apart.", "This is the lowest state found from five collinear starts. The list's distances and energies, per magnetic atom, are from rougher runs with fewer k-points, on the structure relaxed from parallel spins. With the full k-points, and relaxed only where that promised a gain, this state lies 1.9 meV per magnetic atom below parallel spins. Relaxing this order promised next to no gain, so its structure is the one to which the parallel start relaxed. The list leaves out the state without moments, which lies at +1575. The atoms that count as magnetic here are 1/4 of the Ni.", "The electrons with a U may settle in several states, and this is the lowest that a search found in this cell."]}}